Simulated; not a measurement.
{"formula": "CmBr2Cl", "space_group": "Pm", "property": "electric field gradients and quadrupole couplings", "method": {"name": "r²SCAN+rVV10", "program": "dft", "known_error": "In our tests on 74 crystals, none a known magnet or with a U, 83 quadrupole couplings lay typically 10% from the measured ones, but small ones can be far off, and in four salts with nearly degenerate d orbitals Fe's Mössbauer splittings were mostly 1.6 to 3 times too large."}, "notes": ["The gradients are for atoms at rest. Vzz is the tensor's principal value of largest size. A coupling is the size of eQVzz/h, for the isotope's tabulated quadrupole moment Q (Stone, IAEA, INDC(NDS)-0833, 2021). A site's number counts its element's sites in the structure's order.", "Spin–orbit coupling is left out, which can move the gradients at and beside Cm. In our tests it moved some heavy elements' by next to nothing, and Bi's in Bi₂Se₃ by over half.", "The gradients are those of the magnetic state, whose order, uneven filling of the orbitals or slight distortion can give a site a gradient or an asymmetry that the structure's symmetry forbids. Where it makes a site's atoms differ, the largest is given. An NQR line leaves out the hyperfine field of that order, which would split it.", "The remaining notes are on the crystal's structure and ground state.", "Nearly all the compounds of Cm from which the hull is built are copies of like elements' compounds, so a missing competing phase is likelier than usual.", "The gap of a halide in r²SCAN+rVV10 is typically 25 to 35% too narrow, by our tests.", "With spin–orbit coupling a gap in r²SCAN+rVV10 is usually too narrow, so it needn't be nearer the real one than the gap without.", "r²SCAN+rVV10 can choose the wrong magnetic order, or give one to a crystal that really has none."], "caution": "Some of these results are doubtful; see the notes after them.", "values": {"sites": {"Cm1": {"Vzz_1e21_V_per_m2": null}, "Cm2": {"Vzz_1e21_V_per_m2": null}, "Br1": {"Vzz_1e21_V_per_m2": -9.63, "asymmetry": 0.71, "isotope": "79Br", "quadrupole_coupling_size_MHz": 71.9, "highest_NQR_line_MHz": 38.9}, "Br2": {"Vzz_1e21_V_per_m2": -9.79, "asymmetry": 0.57, "isotope": "79Br", "quadrupole_coupling_size_MHz": 73.1, "highest_NQR_line_MHz": 38.5}, "Br3": {"Vzz_1e21_V_per_m2": -8.72, "asymmetry": 0.62, "isotope": "79Br", "quadrupole_coupling_size_MHz": 65.1, "highest_NQR_line_MHz": 34.6}, "Br4": {"Vzz_1e21_V_per_m2": -10.5, "asymmetry": 0.43, "isotope": "79Br", "quadrupole_coupling_size_MHz": 78.1, "highest_NQR_line_MHz": 40.2}, "Cl1": {"Vzz_1e21_V_per_m2": -5.69, "asymmetry": 0.14, "Vzz_axis": "at 72° to its shortest bond (to Cm)", "isotope": "35Cl", "quadrupole_coupling_size_MHz": 11.2, "highest_NQR_line_MHz": 5.64}, "Cl2": {"Vzz_1e21_V_per_m2": -6.01, "asymmetry": 0.34, "Vzz_axis": "at 73° to its shortest bond (to Cm)", "isotope": "35Cl", "quadrupole_coupling_size_MHz": 11.9, "highest_NQR_line_MHz": 6.05}}}, "structure": {"cell": {"a": 7.605, "b": 4.245, "c": 7.787, "beta": 118.64}, "sites": [["Cm", "1a", 0, 0, 0], ["Cm", "1b", 0.338, 0.5, 0.6687], ["Br", "1a", 0.0417, 0, 0.6302], ["Br", "1a", 0.3875, 0, 0.4218], ["Br", "1a", 0.5721, 0, 0.9566], ["Br", "1b", 0.9665, 0.5, 0.2539], ["Cl", "1b", 0.2579, 0.5, 0.0193], ["Cl", "1b", 0.7582, 0.5, 0.7466]], "relaxed_in": "r²SCAN+rVV10", "starting_structure": "a guess, made by putting other elements into another crystal's structure, with its cell estimated from like compounds, by learned potentials and a fit to DFT's volumes"}, "ground_state": {"method": "r²SCAN+rVV10", "program": "dft", "energy_above_hull_meV_per_atom": 10, "magnetic_order": "antiferromagnetic"}, "notes_on_the_results": {"notes": ["In 10²¹ V/m², Vzz comes out as −16.7 (asymmetry 0.58) at Cm1 and −9.02 (asymmetry 0.70) at Cm2. That isn't given as a value, since the f shell may be partly filled, and this calculation can't be relied on for which of its orbitals are filled.", "By Löwdin's projections, Cl1's p orbital along the axis of Vzz holds 1.87 electrons, and the two across it 1.77 each on average; Cl2's p orbital along the axis of Vzz holds 1.87 electrons, and the two across it 1.77 each on average. These counts move charge from anions to cations, so they compare only between sites with like neighbours, and to about 0.03 electron. In our tests an imbalance of under 0.2 electron followed the gradient poorly."]}, "run_times": {"this_property": ["r²SCAN+rVV10 single point with electric field gradients (16 atoms, 90 k-points, spin-polarised): 71 s on 16 vCPUs (Intel Xeon).", "r²SCAN+rVV10 single point (16 atoms, 90 k-points, spin-polarised): 34 s on 16 vCPUs (AMD EPYC).", "Together these used 28 vCPU-minutes."]}}